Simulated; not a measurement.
{"subject": "Diffusion of one Mg adatom at an A step (with a square microfacet) of Au(111)", "series": ["Adatoms at an A step (with a square microfacet) of Au(111), in which the adatom changes", "Mg adatoms at an A step (with a square microfacet) of metals' close-packed faces, in which the substrate's metal changes"], "substrate": "The cell has Au₈₀ and one adatom, in 11.60 × 11.96 Å at 90°, and is 24.9 Å high. It was cut from the fcc crystal (a = 4.101 Å in r²SCAN+rVV10), with close-packed rows along x, and its lowest 40 atoms are held. The slab is the vicinal (3 2 2) face, whose straight steps have no kinks and lie only four or five rows apart. The clean slab was relaxed in each semilocal method, also from one random shake, which found nothing lower by over 0.02 eV. No other reconstruction was tried, whatever the real face does.", "method": {"r²SCAN+rVV10": "Plane-wave PAW in the DFT code, with a cutoff of 450 eV (the middle of a smooth one), 3 × 3 k-points centred on Γ, Gaussian smearing of 0.15 eV extrapolated to zero, and a dipole correction. Sites and saddles were run without spin, unless a test of each found a lower magnetic state. Each site and saddle is converged to 0.03 eV/Å on DFT's own forces, and each saddle's DFT curvature along its path is negative or nearly zero, unless a doubt says otherwise. Forces had an SCF tolerance of 1e-6 eV an atom, which is looser than the default. Each energy had the default, and the program's search for lower electronic states.", "PBEsol": "Converged in the same way at its own lattice constant (-0.4%), with a cutoff of 420 eV. Its points began at r²SCAN+rVV10's, and it had no search of its own for other sites or paths.", "RPBE": "Converged in the same way at its own lattice constant (+2.4%), with a cutoff of 420 eV. r²SCAN+rVV10's points didn't give its barriers, so it had a search of its own, from those paths.", "search": "The learned potential PET-MAD-S v1.6.0, corrected to this case's 43 r²SCAN+rVV10 points, proposed the structures. From 18 unlike places it found 7 sites and traced 7 paths between sites, and 5 exchanges with one surface atom, of which DFT followed the lowest if it came within about 0.6 eV of the hops. Every energy here is DFT's, but which sites a saddle joins, and the stability of each point in other directions, rest on that corrected potential.", "left_out": "The energies have no zero-point or thermal part, and no spin–orbit coupling. The cell is neutral, and the surface has no defects but those named."}, "known_errors": ["Against 5 measured barriers along steps, r²SCAN+rVV10's median error is 35% (0.27 eV), and against 10 measured Ehrlich–Schwoebel barriers it is 0.15 eV (120% of their mean size), with 0.68 eV the worst. PBEsol's are 39% and 136%, and RPBE's 30% and 98%. Always guessing the median measured value would err by 18% and 0.05 eV (44%), so both miss our marks. It was noticed afterwards that one measured descent probably counts from a trap at the step's brink. Counted so, r²SCAN+rVV10's median error falls to 0.10 eV (85%), which still misses. Real steps have kinks, at which descent can be easier. On flat faces, mostly of metals, r²SCAN+rVV10's barriers have a median error of 26% against 87 measurements, which misses our mark of 20%.", "Against 26 measured adsorption energies of metal atoms, nearly all on metals, r²SCAN+rVV10's median error is 26% (0.53 eV; always guessing the measured median gives 15%), and it binds too strongly in 21. That misses our mark of 10%.", "A harder search from other starts, begun on another potential, was made for 7 random cases of this sort (1 slower one had not ended, and may do worse). It changed none of 27 barriers by over 0.03 eV, and 1 more had a value in only one of the searches. Rearranged structures are only met by chance, and it met one over 0.1 eV below the usual search's lowest in none of those cases.", "In 4 random cases at steps, one more layer with a finer k-mesh and more vacuum changed barriers by a mean of 0.02 eV (4% of their mean size) and at most 0.05 eV, and adsorption energies by a mean of 0.01 eV (1% or less of their mean size) and at most 0.01 eV. It changed one case's Ehrlich–Schwoebel barriers by more, from +0.09 to -0.06 eV by a hop, and from -0.07 to -0.16 by exchange. Wider terraces weren't tried. "], "meanings": "An adsorption energy is from the clean slab and the free atom, and is negative where the atom binds. The terrace's hop runs along the step, between the first and second rows behind the edge's own, though here its highest saddle lies between the second and the third in r²SCAN+rVV10, PBEsol and RPBE. A barrier for descending counts from the lowest site at the brink, or from the terrace's if the brink has none. An Ehrlich–Schwoebel barrier is the descent's saddle less that of the terrace's hop. In an exchange the adatom takes the place of an atom of the edge, and pushes it out to the step's foot. Exchange on the terrace and along the foot isn't covered, though on some (100) faces it is the terrace's easier move.", "doubts": ["Some of these results are doubtful; see the notes after them."], "energies_eV": {"barrier for hopping on the terrace": {"r²SCAN+rVV10": 0.069, "PBEsol": 0.074, "RPBE": 0.084}, "barrier for hopping along the step's foot": {"r²SCAN+rVV10": 0.425, "PBEsol": 0.427, "RPBE": 0.423}, "barrier for descending by a hop": {"r²SCAN+rVV10": 0.303, "PBEsol": 0.334, "RPBE": 0.293}, "Ehrlich–Schwoebel barrier, by a hop": {"r²SCAN+rVV10": 0.26, "PBEsol": 0.269, "RPBE": 0.203}, "barrier for descending by exchange": {"r²SCAN+rVV10": 0.044, "PBEsol": 0.131}, "Ehrlich–Schwoebel barrier, by exchange": {"r²SCAN+rVV10": 0.001, "PBEsol": 0.067, "RPBE": -0.092}, "energy at the step's foot, from the terrace": {"r²SCAN+rVV10": -0.794, "PBEsol": -0.765, "RPBE": -0.691}, "adsorption energy at the step's foot": {"r²SCAN+rVV10": -3.107, "PBEsol": -3.007, "RPBE": -2.324}}, "not_found": ["RPBE has no barrier for descending by exchange, as it puts the saddle's structure 0.002 eV below the site's."], "agreement_between_methods": ["The barrier for hopping along the step's foot spans 0.004 eV among these 3 methods, or 1% of their mean size.", "They disagree on the sign of the Ehrlich–Schwoebel barrier, by exchange.", "The adsorption energy at the step's foot spans 0.783 eV among these 3 methods, or 28% of their mean size.", "Of descent by a hop and descent by exchange, descent by exchange is lower in r²SCAN+rVV10 and PBEsol."], "rates_per_second": {"about": "At 25, 100, 250 and 400 °C, for crossing one copy of that saddle from the site that its barrier counts from, by transition-state theory with no tunnelling or recrossing. Every method takes r²SCAN+rVV10's prefactors, which treat the adatom alone, on a held slab, as a quantum harmonic oscillator. The prefactors haven't been checked against measurements, and an error of 0.1 eV in a barrier changes a rate 49-fold at 25 °C and 5.6-fold at 400 °C.", "hopping on the terrace": {"prefactor": "2.1e12, 2.1e12, 2.1e12, 2.1e12 (from vibrations of 2.1, 5.5 and 8.0 THz at the site, and 5.7 and 8.0 THz across the saddle)", "note": "The barrier is under 3 kT from 25 °C in r²SCAN+rVV10 and PBEsol, and from 100 °C in RPBE. The motion is then no longer by separate hops, and the rate is only a scale.", "r²SCAN+rVV10": "1.4e11, 2.4e11, 4.5e11, 6.3e11", "PBEsol": "1.2e11, 2.1e11, 4.0e11, 5.8e11", "RPBE": "7.9e10, 1.5e11, 3.2e11, 4.8e11", "fastest_over_slowest": "1.8, 1.6, 1.4, 1.3"}, "hopping along the step's foot": {"prefactor": "5.9e12, 5.8e12, 5.8e12, 5.8e12 (from vibrations of 5.4, 5.9 and 7.1 THz at the site, and 4.9 and 8.0 THz across the saddle)", "r²SCAN+rVV10": "3.9e5, 1.1e7, 4.7e8, 3.8e9", "PBEsol": "3.6e5, 1.0e7, 4.5e8, 3.7e9", "RPBE": "4.2e5, 1.1e7, 4.9e8, 3.9e9", "fastest_over_slowest": "1.2, 1.1, 1.1, 1.1"}, "descending by a hop": {"prefactor": "3.7e12, 3.6e12, 3.6e12, 3.6e12 (from vibrations of 4.1, 4.4 and 7.9 THz at the site, and 5.4 and 7.3 THz across the saddle)", "r²SCAN+rVV10": "2.8e7, 3.0e8, 4.4e9, 2.0e10", "PBEsol": "8.3e6, 1.1e8, 2.2e9, 1.1e10", "RPBE": "4.1e7, 4.0e8, 5.5e9, 2.3e10", "fastest_over_slowest": "4.9, 3.6, 2.5, 2"}, "descending by exchange": {"prefactor": "2.1e12, 2.1e12, 2.1e12, 2.1e12 (assumed to be that for hopping on the terrace, so these rates may be tenfold off or more)", "note": "The barrier is under 3 kT from 25 °C in r²SCAN+rVV10, and from 250 °C in PBEsol. The motion is then no longer by separate hops, and the rate is only a scale.", "r²SCAN+rVV10": "3.7e11, 5.3e11, 7.8e11, 9.7e11", "PBEsol": "1.3e10, 3.5e10, 1.1e11, 2.2e11", "fastest_over_slowest": "30, 15, 6.9, 4.5"}}, "sites_and_saddles_in_r²SCAN+rVV10": {"terrace site": {"nearest_neighbours_A": "2 Au at 2.55, 1 Au at 2.78, 1 Au at 3.05", "distance_beyond_the_edge's_row_A": -5.01, "height_over_the_edge's_row_A": 2.07, "most_displaced_atom_of_the_slab": "Au, by 0.18 Å", "adatom's_Bader_charge_e": 1.36, "adatom's_Hirshfeld_moment_muB": 0.0, "change_in_the_work_function_eV": -0.7, "atoms_around_the_adatom_A": "Mg 0.00 0.00 0.00; Au -1.59 -0.61 -1.90; Au 1.59 -0.61 -1.90; Au 0.00 1.78 -2.13; Au 0.00 -2.81 -1.19; Au 2.92 1.82 -2.26; Au -2.92 1.82 -2.26"}, "saddle on the terrace": {"energy_over_the_terrace_site_eV": 0.069, "nearest_neighbours_A": "1 Au at 2.53, 1 Au at 2.54, 1 Au at 2.97, 1 Au at 3.00", "distance_beyond_the_edge's_row_A": 5.78, "height_over_the_edge's_row_A": -0.29, "most_displaced_atom_of_the_slab": "Au, by 0.21 Å", "adatom's_Bader_charge_e": 1.34, "adatom's_Hirshfeld_moment_muB": 0.0, "change_in_the_work_function_eV": -0.67, "adatom's_rough_share_of_the_motion_along_the_path": 0.96, "atoms_around_the_adatom_A": "Mg 0.00 0.00 0.00; Au 0.78 0.98 -2.20; Au -0.84 -1.66 -1.73; Au 2.08 -1.45 -1.54; Au -2.13 0.84 -1.94; Au 0.70 -3.88 -1.12; Au -0.75 3.29 -2.46"}, "site at the brink": {"energy_over_the_terrace_site_eV": 0.026, "nearest_neighbours_A": "1 Au at 2.58, 1 Au at 2.60, 1 Au at 2.61", "distance_beyond_the_edge's_row_A": -1.38, "height_over_the_edge's_row_A": 2.07, "most_displaced_atom_of_the_slab": "Au, by 0.16 Å", "adatom's_Bader_charge_e": 1.3, "adatom's_Hirshfeld_moment_muB": 0.0, "change_in_the_work_function_eV": -0.81, "atoms_around_the_adatom_A": "Mg 0.00 0.00 0.00; Au 0.00 -1.92 -1.73; Au 1.49 0.66 -2.03; Au -1.49 0.66 -2.03; Au 2.88 -1.75 -1.73; Au -2.88 -1.75 -1.73; Au 0.00 2.98 -2.54"}, "saddle of the descent by a hop": {"energy_over_the_terrace_site_eV": 0.328, "nearest_neighbours_A": "2 Au at 2.54", "distance_beyond_the_edge's_row_A": 1.11, "height_over_the_edge's_row_A": 1.76, "most_displaced_atom_of_the_slab": "Au, by 0.14 Å", "adatom's_Bader_charge_e": 1.14, "adatom's_Hirshfeld_moment_muB": 0.0, "change_in_the_work_function_eV": -0.79, "adatom's_rough_share_of_the_motion_along_the_path": 0.97, "atoms_around_the_adatom_A": "Mg 0.00 0.00 0.00; Au 1.56 0.69 -1.89; Au -1.56 0.69 -1.88; Au 0.00 3.08 -2.25; Au 1.45 -1.71 -3.56; Au -1.45 -1.71 -3.56"}, "saddle of the descent by exchange": {"energy_over_the_terrace_site_eV": 0.07, "nearest_neighbours_A": "1 Au at 2.51, 1 Au at 2.54, 1 Au at 2.80, 1 Au at 2.83", "distance_beyond_the_edge's_row_A": -0.73, "height_over_the_edge's_row_A": 1.62, "most_displaced_atom_of_the_slab": "Au, by 0.98 Å, with its neighbours 1 Mg at 2.51, 2 Au at 2.69, 1 Au at 2.79 Å", "adatom's_Bader_charge_e": 1.43, "adatom's_Hirshfeld_moment_muB": 0.0, "change_in_the_work_function_eV": -0.6, "adatom's_rough_share_of_the_motion_along_the_path": 0.27, "atoms_around_the_adatom_A": "Mg 0.00 0.00 0.00; Au -1.08 -1.85 -1.31; Au 0.97 1.50 -1.81; Au 2.25 -0.95 -1.36; Au -1.91 1.25 -1.67; Au 0.81 -1.10 -3.73; Au -3.63 -1.01 -1.35"}, "site at the step's foot": {"energy_over_the_terrace_site_eV": -0.794, "nearest_neighbours_A": "2 Au at 2.65, 2 Au at 2.73, 1 Au at 2.81", "distance_beyond_the_edge's_row_A": 2.43, "height_over_the_edge's_row_A": -0.08, "most_displaced_atom_of_the_slab": "Au, by 0.18 Å", "adatom's_Bader_charge_e": 1.53, "adatom's_Hirshfeld_moment_muB": 0.0, "change_in_the_work_function_eV": -0.38, "atoms_around_the_adatom_A": "Mg 0.00 0.00 0.00; Au -1.56 -0.11 -2.14; Au 1.56 -0.11 -2.14; Au 1.44 2.30 -0.32; Au -1.44 2.30 -0.32; Au 0.00 -2.40 -1.47; Au 0.00 2.34 -2.77; Au -2.92 -2.50 -1.62; Au 2.92 -2.50 -1.62"}, "saddle along the step's foot": {"energy_over_the_terrace_site_eV": -0.369, "nearest_neighbours_A": "1 Au at 2.53, 1 Au at 2.75, 2 Au at 2.81", "distance_beyond_the_edge's_row_A": 3.07, "height_over_the_edge's_row_A": -0.1, "most_displaced_atom_of_the_slab": "Au, by 0.35 Å", "adatom's_Bader_charge_e": 1.47, "adatom's_Hirshfeld_moment_muB": 0.0, "change_in_the_work_function_eV": -0.45, "adatom's_rough_share_of_the_motion_along_the_path": 0.91, "atoms_around_the_adatom_A": "Mg 0.00 0.00 0.00; Au 0.00 0.57 -2.47; Au 0.00 2.72 -0.41; Au 1.43 -1.84 -1.57; Au -1.43 -1.84 -1.57; Au 2.91 0.51 -2.10; Au -2.91 0.51 -2.10; Au 2.88 2.89 -0.48; Au -2.88 2.89 -0.48"}}, "clean_surface": {"work_function_eV": {"r²SCAN+rVV10": 5.18, "PBEsol": 5.22, "RPBE": 4.96}}, "free_atom": {"moment_muB": {"r²SCAN+rVV10": 0.0, "PBEsol": 0.0, "RPBE": 0.0}}, "notes_on_the_results": {"doubts": ["The search met a structure in which the atom has gone beneath the surface, or displaced or reacted with its atoms, and which is 0.30 eV lower in RPBE. So any barriers are those of a metastable adatom, and the barrier to that structure, which wasn't calculated, may be lower."]}, "run_times": ["r²SCAN+rVV10 relaxation of a bulk metal in the DFT code (1 atoms): 8 s on 8 vCPUs (AMD EPYC).", "r²SCAN+rVV10 relaxation of a clean slab (80 atoms): 955 s on 16 vCPUs (Intel Xeon).", "search for sites and paths on the learned potential PET-MAD-S v1.6.0 (81 atoms): 611 s on 8 vCPUs (Intel Xeon).", "r²SCAN+rVV10 single points that steer the search in the DFT code, 6 runs (81 atoms): 10 to 26 s each on one H100.", "search for sites and paths on the learned potential PET-MAD-S v1.6.0, corrected to the DFT points so far, 8 runs (81 atoms): 228 to 1,044 s each on 8 vCPUs (AMD EPYC, Intel Xeon).", "r²SCAN+rVV10 points that settle a minimum, and its search for lower states, in the DFT code, 5 runs (81 atoms): 47 to 81 s each on one H100.", "r²SCAN+rVV10 points that settle a saddle, and its search for lower states, in the DFT code, 5 runs (81 atoms): 54 to 62 s each on one H100.", "r²SCAN+rVV10 single point of a clean slab, with the search for lower states, in the DFT code (80 atoms): 1,278 s on 16 vCPUs (Intel Xeon).", "r²SCAN+rVV10 states of a free atom in the DFT code (1 atoms): 36 s on 8 vCPUs (AMD EPYC).", "r²SCAN+rVV10 single points for the adatom's vibrations in the DFT code, 6 runs (81 atoms): 25 to 31 s each on one H100.", "PBEsol relaxation of a bulk metal in the DFT code (1 atoms): 7 s on 8 vCPUs (AMD EPYC).", "PBEsol relaxation of a clean slab, 2 runs (80 atoms): 139 to 552 s each on 16 vCPUs (Intel Xeon).", "PBEsol single point of a clean slab, with the search for lower states, in the DFT code (80 atoms): 407 s on 16 vCPUs (AMD EPYC).", "PBEsol states of a free atom in the DFT code (1 atoms): 6 s on 8 vCPUs (AMD EPYC).", "PBEsol points that settle a minimum, and its search for lower states, in the DFT code, 3 runs (81 atoms): 33 to 72 s each on one H100.", "PBEsol points that settle a saddle, and its search for lower states, in the DFT code, 4 runs (81 atoms): 39 to 54 s each on one H100.", "RPBE relaxation of a bulk metal in the DFT code (1 atoms): 7 s on 8 vCPUs (AMD EPYC).", "RPBE relaxation of a clean slab, 2 runs (80 atoms): 68 to 495 s each on 16 vCPUs (AMD EPYC, Intel Xeon).", "RPBE single point of a clean slab, with the search for lower states, in the DFT code (80 atoms): 672 s on 16 vCPUs (Intel Xeon).", "RPBE states of a free atom in the DFT code (1 atoms): 7 s on 8 vCPUs (AMD EPYC).", "RPBE points that settle a minimum, and its search for lower states, in the DFT code, 5 runs (81 atoms): 38 to 105 s each on one H100.", "RPBE points that settle a saddle, and its search for lower states, in the DFT code, 4 runs (81 atoms): 40 to 79 s each on one H100.", "RPBE single points that steer the search in the DFT code, 4 runs (81 atoms): 10 to 17 s each on one H100."]}